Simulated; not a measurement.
{"formula": "Co3Cr3Sb2O16", "space_group": "P1", "property": "effective masses", "method": {"name": "r²SCAN+U without spin–orbit coupling or phonons, as the bare bands' conductivity masses, averaged over each edge's carriers at 300 K", "program": "The DFT code and BoltzTraP2 26.3.1"}, "notes": ["A carrier's mass is the harmonic mean over directions.", "The distance to the next band is the least at one k-point, among the states within 0.1 eV of the edge.", "A density-of-states mass is that of one band with both spins which would hold as many carriers.", "The moments are held in their order, which a real crystal may have lost at 300 K. Another order, even of nearly the same energy, can halve or double a heavy mass.", "These masses can depend strongly on the U, and with the same U two codes differed by a quarter in one of our tests. Real carriers in such a crystal may hop as small polarons, which are left out.", "Coordinates of k are in the reciprocal axes of the conventional cell.", "The remaining notes are on the crystal's structure and ground state.", "In our tests on oxides, the gap in r²SCAN with a U missed measured ones by 0.5 eV on average, and was about as often too wide as too narrow.", "r²SCAN+U can choose the wrong magnetic order, or give one to a crystal that really has none."], "caution": "Some of these results are doubtful; see the notes after them.", "values": {"electron_mass_mₑ": 7.4, "electron_masses_by_direction_mₑ": {"at 17° from a": 3.7, "at 17° from the normal to the ac plane": 9.1, "along c": 43}, "electron_density_of_states_mass_mₑ": 7.0, "effective_density_of_conduction_states_at_300_K_per_cm3": 4.6e+20, "conduction_bottom_at": "zone-boundary point k = (0, 0.5, 0)", "distance_to_the_next_conduction_band_of_its_spin_eV": 0.01, "distance_to_the_conduction_bottom_of_the_other_spin_eV": 0.56, "hole_mass_mₑ": 5.2, "hole_masses_by_direction_mₑ": {"at 3° from [110]": 2.2, "at 7° from [1−10]": 10, "at 6° from the normal to the ab plane": 47}, "hole_density_of_states_mass_mₑ": 5.5, "effective_density_of_valence_states_at_300_K_per_cm3": 3.2e+20, "valence_top_at": "near k = (0.4, 0.58, 0.36)", "distance_to_the_next_valence_band_of_its_spin_eV": 0.09, "distance_to_the_valence_top_of_the_other_spin_eV": 0.38}, "structure": {"cell": {"a": 5.689, "b": 5.705, "c": 9.13, "alpha": 88.79, "beta": 88.94, "gamma": 60.29}, "sites": [["Co", "1a", 0, 0, 0], ["Co", "1a", 0.0047, 0.5064, -0.0016], ["Co", "1a", 0.8257, 0.3345, 0.4947], ["Cr", "1a", 0.33, 0.831, 0.4883], ["Cr", "1a", 0.3397, 0.3334, 0.5098], ["Cr", "1a", 0.5018, -0.0024, 0.992], ["Sb", "1a", 0.5234, 0.4953, 0.7756], ["Sb", "1a", 0.8434, 0.8192, 0.2722], ["O", "1a", 0.0054, -0.007, 0.3892], ["O", "1a", 0.0098, 0.4858, 0.3833], ["O", "1a", 0.1387, 0.6844, 0.1183], ["O", "1a", 0.1604, 0.1644, 0.0951], ["O", "1a", 0.1636, 0.1686, 0.5883], ["O", "1a", 0.2131, 0.6452, 0.6272], ["O", "1a", 0.3483, 0.3283, 0.8931], ["O", "1a", 0.3431, 0.8382, 0.8877], ["O", "1a", 0.4962, 0.4918, 0.3898], ["O", "1a", 0.5063, 0.9904, 0.3894], ["O", "1a", 0.653, 0.6467, 0.6141], ["O", "1a", 0.6536, 0.1985, 0.626], ["O", "1a", 0.6865, 0.6885, 0.1177], ["O", "1a", 0.6947, 0.1285, 0.1199], ["O", "1a", 0.8527, 0.836, 0.8943], ["O", "1a", 0.8593, 0.329, 0.8833]], "relaxed_in": "r²SCAN+U (U = 2.3 eV on Co and 1 eV on Cr)", "starting_structure": "a calculated one from the Materials Project"}, "ground_state": {"method": "r²SCAN+U", "program": "dft", "energy_above_hull_meV_per_atom": 167, "magnetic_order": "ferromagnetic", "kind_of_order_is_decided_in_this_method": false}, "notes_on_the_results": {"notes": ["HSE06 puts the valence top at zone-boundary point k = (0.5, 0.5, 0.5), so the holes' masses may differ from these.", "The gap of these bands, 0.61 eV, is well under HSE06's, 2.08, but HSE06 can overstate the gaps of such compounds, so either may be the nearer.", "The remaining notes are on the crystal's structure and ground state.", "The magnetic order is undecided, since the lowest states are too close to rank with confidence."], "on_the_method": {"known_error": "We have no test on magnets or on bands as narrow as its electrons' and holes', whose masses depend strongly on the functional and the U, and whose real carriers often hop as small polarons."}}, "run_times": {"this_property": ["r²SCAN+U single point with band energies, 6 runs (24 atoms, 168 k-points, spin-polarised): from 72 s (bands at 1 k-point) to 3.8 min (bands at 320 k-points) on 16 vCPUs (AMD EPYC), summing to 15 min.", "BoltzTraP2, band interpolation and Boltzmann transport (24 atoms, 10 bands, 392 irreducible k-points): 9 s on 4 vCPUs (Intel Xeon).", "Together these used 4.1 vCPU-hours."]}}